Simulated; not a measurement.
{"series": "Permittivity and gap: perovskite ATiO₃ with 3 Zr for Ti in 8 formula units, with its cations in a quasi-random order, stress-free", "what_changes": "A", "about": "These values are gathered from the members' own records, and the series may have further members that aren't given here. A pair of members is compared in the methods that have both. The methods disagree on it if two put it in opposite orders, each by more than any stated margin, and it's otherwise too close to tell if one is within that margin. Signs are counted likewise. A percentage is null where the mean size is within the margin. Agreement between methods doesn't show that they're right.", "quantities": [{"quantity": "1000 over the mean static permittivity", "methods_and_checks": [{"for": ["Ba"], "about": "DFT in VASP at 0 K, in small ordered cells, from structures that the learned potential PET-MAD proposed. Each functional has its own relaxations. A ferroelectric cell's permittivity is that of one frozen domain. So a dopant or strain that makes it more polar can lower it here, and yet raise it at room temperature, by bringing the Curie point nearer. No such permittivity has a check against measurements. Of the checks against measurements that bear on such cells, r²SCAN+rVV10 passed 2 and missed 3, as the members' records say. It missed the check of changes with doping and alloying. A doped cell is one arrangement in one shape of cell, either of which can decide the sign of a change."}, {"for": ["Ca"], "about": "DFT in VASP at 0 K, in small ordered cells, from structures that the learned potential PET-MAD proposed. Each functional has its own relaxations. A ferroelectric cell's permittivity is that of one frozen domain. So a dopant or strain that makes it more polar can lower it here, and yet raise it at room temperature, by bringing the Curie point nearer. No such permittivity has a check against measurements. Of the checks against measurements that bear on such cells, r²SCAN+rVV10 passed 2 and missed 3, as the members' records say. It missed the check of changes with doping and alloying. A doped cell is one arrangement in one shape of cell, either of which can decide the sign of a change. Undoped CaTiO₃'s permittivity in r²SCAN+rVV10 is about 290 to 590 along its axes, against a measured 170 at room temperature (quoted by Železný and others)."}, {"for": ["Sr"], "about": "DFT in VASP at 0 K, in small ordered cells, from structures that the learned potential PET-MAD proposed. Each functional has its own relaxations. A ferroelectric cell's permittivity is that of one frozen domain. So a dopant or strain that makes it more polar can lower it here, and yet raise it at room temperature, by bringing the Curie point nearer. No such permittivity has a check against measurements. Of the checks against measurements that bear on such cells, r²SCAN+rVV10 passed 2 and missed 3, as the members' records say. It missed the check of changes with doping and alloying. A doped cell is one arrangement in one shape of cell, either of which can decide the sign of a change. Undoped SrTiO₃ is slightly ferroelectric here in r²SCAN+rVV10 and PBEsol, but not in the LDA, so a change that undoes this can raise its permittivity. The real crystal isn't polar even when cold, because of its ions' quantum motion, which is left out here."}], "members": [{"member": "Ba", "note": "As the cell repeats, its added Zr atoms form endless sheets of sites under 4 Å apart. By formal charges, its ions' shifts give a polarisation in µC/cm² of 17.4 in r²SCAN+rVV10, 18.5 in PBEsol and 16.7 in the LDA. Its own record lists a doubt.", "r²SCAN+rVV10": 20.9, "PBEsol": 18.4, "LDA": 18.1}, {"member": "Ca", "note": "As the cell repeats, its added Zr atoms form endless sheets of sites under 4 Å apart. By formal charges, its ions' shifts give a polarisation in µC/cm² of 6.3 in r²SCAN+rVV10, 6.5 in PBEsol and 5 in the LDA. Its own record lists a doubt.", "r²SCAN+rVV10": 14.3, "PBEsol": 14.7, "LDA": 13.1}, {"member": "Sr", "note": "As the cell repeats, its added Zr atoms form endless sheets of sites under 4 Å apart. By formal charges, its ions' shifts give a polarisation in µC/cm² of 13.1 in r²SCAN+rVV10, 15.9 in PBEsol and 12 in the LDA. Its own record lists a doubt.", "r²SCAN+rVV10": 14.7, "PBEsol": 14.5, "LDA": 12.2}], "agreement": {"margin": 0.4, "all methods": {"on_each_member's_sign": {"agree": 3, "disagree": 0}, "on_each_pair's_order": {"agree": 2, "disagree": 0, "too_close_to_tell": 1}}, "PBEsol against r²SCAN+rVV10": {"on_each_member's_sign": {"agree": 3, "disagree": 0}, "on_each_pair's_order": {"agree": 2, "disagree": 0, "too_close_to_tell": 1}, "mean_difference": -0.767, "mean_absolute_difference_as_percent_of_the_mean_size": 6.2, "mean_absolute_difference_in_changes_between_members_as_percent_of_their_mean_size": 43.9}, "LDA against r²SCAN+rVV10": {"on_each_member's_sign": {"agree": 3, "disagree": 0}, "on_each_pair's_order": {"agree": 2, "disagree": 0, "too_close_to_tell": 1}, "mean_difference": -2.17, "mean_absolute_difference_as_percent_of_the_mean_size": 13.0, "mean_absolute_difference_in_changes_between_members_as_percent_of_their_mean_size": 24.2}}}, {"quantity": "the permittivity between fields of ±1 MV/cm along the most polarisable axis", "methods_and_checks": ["DFT in VASP at 0 K, in small ordered cells, from structures that the learned potential PET-MAD proposed. Each functional has its own relaxations. Of the checks against measurements that bear on such cells, r²SCAN+rVV10 passed none and missed 1, as the members' records say. A doped cell is one arrangement in one shape of cell, either of which can decide the sign of a change."], "members": [{"member": "Ba", "note": "As the cell repeats, its added Zr atoms form endless sheets of sites under 4 Å apart. Its own record lists a doubt.", "r²SCAN+rVV10": 50.6, "PBEsol": 59.2, "LDA": 61.9}, {"member": "Ca", "note": "As the cell repeats, its added Zr atoms form endless sheets of sites under 4 Å apart. The field switches it in the LDA. Its own record lists a doubt.", "r²SCAN+rVV10": 92.7, "PBEsol": 98.7, "LDA": 137.0}, {"member": "Sr", "note": "As the cell repeats, its added Zr atoms form endless sheets of sites under 4 Å apart. The field switches it in every functional. Its own record lists a doubt.", "r²SCAN+rVV10": 124.0, "PBEsol": 135.0, "LDA": 124.0}], "agreement": {"margin": 3.7, "all methods": {"on_each_member's_sign": {"agree": 3, "disagree": 0}, "on_each_pair's_order": {"agree": 2, "disagree": 1}}, "PBEsol against r²SCAN+rVV10": {"on_each_member's_sign": {"agree": 3, "disagree": 0}, "on_each_pair's_order": {"agree": 3, "disagree": 0}, "mean_difference": 8.53, "mean_absolute_difference_as_percent_of_the_mean_size": 9.6, "mean_absolute_difference_in_changes_between_members_as_percent_of_their_mean_size": 6.8}, "LDA against r²SCAN+rVV10": {"on_each_member's_sign": {"agree": 3, "disagree": 0}, "on_each_pair's_order": {"agree": 2, "disagree": 1}, "mean_difference": 18.5, "mean_absolute_difference_as_percent_of_the_mean_size": 20.8, "mean_absolute_difference_in_changes_between_members_as_percent_of_their_mean_size": 60.4}}}, {"quantity": "the gap, in eV", "methods_and_checks": ["DFT in VASP at 0 K, in small ordered cells, from structures that the learned potential PET-MAD proposed. Each functional has its own relaxations, but for the hybrids and any G₀W₀, which are on the r²SCAN+rVV10 structures. Of the checks against measurements that bear on such cells, HSE06 passed 1 and missed none, as the members' records say. A doped cell is one arrangement in one shape of cell, either of which can decide the sign of a change."], "members": [{"member": "Ba", "note": "As the cell repeats, its added Zr atoms form endless sheets of sites under 4 Å apart. Its own record lists a doubt.", "r²SCAN+rVV10": 3.01, "PBEsol": 2.58, "LDA": 2.51, "HSE06": 4.13, "dielectric-dependent hybrid": 4.28}, {"member": "Ca", "note": "As the cell repeats, its added Zr atoms form endless sheets of sites under 4 Å apart. Its own record lists a doubt.", "r²SCAN+rVV10": 3.0, "PBEsol": 2.63, "LDA": 2.48, "HSE06": 4.18, "dielectric-dependent hybrid": 4.32}, {"member": "Sr", "note": "As the cell repeats, its added Zr atoms form endless sheets of sites under 4 Å apart. Its own record lists a doubt.", "r²SCAN+rVV10": 2.81, "PBEsol": 2.49, "LDA": 2.32, "HSE06": 3.95, "dielectric-dependent hybrid": 4.1}], "agreement": {"margin": 0.02, "all methods": {"on_each_member's_sign": {"agree": 3, "disagree": 0}, "on_each_pair's_order": {"agree": 2, "disagree": 1}}, "PBEsol against r²SCAN+rVV10": {"on_each_member's_sign": {"agree": 3, "disagree": 0}, "on_each_pair's_order": {"agree": 2, "disagree": 0, "too_close_to_tell": 1}, "mean_difference": -0.373, "mean_absolute_difference_as_percent_of_the_mean_size": 12.7, "mean_absolute_difference_in_changes_between_members_as_percent_of_their_mean_size": 55.0}, "LDA against r²SCAN+rVV10": {"on_each_member's_sign": {"agree": 3, "disagree": 0}, "on_each_pair's_order": {"agree": 2, "disagree": 0, "too_close_to_tell": 1}, "mean_difference": -0.503, "mean_absolute_difference_as_percent_of_the_mean_size": 17.1, "mean_absolute_difference_in_changes_between_members_as_percent_of_their_mean_size": 15.0}, "HSE06 against r²SCAN+rVV10": {"on_each_member's_sign": {"agree": 3, "disagree": 0}, "on_each_pair's_order": {"agree": 2, "disagree": 0, "too_close_to_tell": 1}, "mean_difference": 1.15, "mean_absolute_difference_as_percent_of_the_mean_size": 39.0, "mean_absolute_difference_in_changes_between_members_as_percent_of_their_mean_size": 30.0}, "dielectric-dependent hybrid against r²SCAN+rVV10": {"on_each_member's_sign": {"agree": 3, "disagree": 0}, "on_each_pair's_order": {"agree": 2, "disagree": 0, "too_close_to_tell": 1}, "mean_difference": 1.29, "mean_absolute_difference_as_percent_of_the_mean_size": 44.0, "mean_absolute_difference_in_changes_between_members_as_percent_of_their_mean_size": 25.0}}}]}